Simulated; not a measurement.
{"formula": "BaV6Se8", "space_group": "R-3", "property": "altermagnetism and spin splitting", "method": {"name": "r²SCAN", "program": "dft", "known_error": "Its classing of a given order agreed with a second analysis for all 137 antiferromagnets in our tests, so it is as sure as the calculated order and structure."}, "notes": ["These values belong to the calculated collinear order, which may well not be the real one, and another order would have others.", "The remaining notes are on the crystal's structure and ground state.", "Without a U, r²SCAN can turn an insulating sulfide or selenide with moments into a metal, as r²SCAN did GaV₄S₈ in our tests, though most such metals had no gap in HSE06 either.", "r²SCAN can give a metal moments that are too large, or that the real one lacks, and can choose the wrong order.", "r²SCAN's large moments on V made several metals' volumes over 5% too large in our tests."], "values": {"is_altermagnet": false, "largest_spin_moment_within_a_sphere_μB": 1.77}, "structure": {"cell": {"a": 9.724, "c": 12.106}, "sites": [["Ba", "3a", 0, 0, 0], ["V", "18f", 0.013, 0.1815, 0.3996], ["Se", "6c", 0, 0, 0.2551], ["Se", "18f", 0.0189, 0.3762, 0.252]], "relaxed_in": "r²SCAN", "starting_structure": "a calculated one from the Alexandria database"}, "ground_state": {"method": "r²SCAN", "program": "dft", "energy_above_hull_meV_per_atom": 123, "magnetic_order": "antiferromagnetic"}, "notes_on_the_results": {"notes": ["In the calculated order, spins are parallel out to 2.95 Å, and opposed in all of the V–V pairs at 2.97 Å and in all at 3.38 Å. The real crystal's pattern can be another.", "It isn't an altermagnet, since an inversion takes one spin's atoms to the other's, which makes the two spins' bands the same at every k-point. None of the orders that were searched is one."]}}